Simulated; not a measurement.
{"formula": "Sr4O(SeO3)Se2", "space_group": "Pm", "property": "point defect", "of": {"defect": "S on O's site", "site": ["O", "1b", 0.6701, 0.5, 0.332]}, "method": {"name": "r²SCAN supercell at one k-point, searched from several starting structures in PBEsol, corrected for its size, and set against HSE06's band edges", "program": "VASP 6.6.1, with our DFT code for the band edges and the permittivity, and pydefect 0.10.1 for the correction", "known_error": "This sort of defect wasn't checked systematically, but donors' levels deeper than 0.1 eV were 0.4 eV from measured ones on average, and anion vacancies' 0.6 eV, and localised holes were up to 0.8 eV too deep; formation energies were 0.5 eV off for Schottky and Frenkel pairs, nearly all in halides, and a like calculation of neutral oxygen vacancies was 0.8 eV off."}, "notes": ["The remaining notes are on the crystal's structure and ground state.", "The gap in r²SCAN is typically 20 to 30% too narrow, by our tests."], "caution": "Some of these results are doubtful; see the notes after them.", "values": {"host_band_gap_eV": 3.35, "stable_charges": [2, 1, 0], "further_charges_may_be_stable": true, "transition_levels": [{"charges": "+2/+1", "above_valence_band_eV": null, "below_conduction_band_eV": null}, {"charges": "+1/0", "above_valence_band_eV": 0.84, "below_conduction_band_eV": 2.51, "kind": "hole localised at the defect"}], "formation_energy_with_fermi_level_at_valence_band_top_eV": {"+2": 2.24, "+1": 2.5, "0": 3.34}, "formation_energy_with_fermi_level_in_mid_gap_eV": 3.34, "growth_for_these_energies": {"favours_the_defect": "most", "chemical_potentials_from_elements_at_0_K_eV": {"S": -3.07, "O": -1.84}, "in_equilibrium_with": ["the phases into which the crystal would decompose, in its place", "solid SrO from the Materials Project", "solid SrSe from the Materials Project", "solid SrSeO₃ from the Materials Project", "solid SrSO₄ from the Materials Project"]}, "unpaired_electrons": {"+2": 0, "+1": 1, "0": 0}, "capture_of_a_carrier": {"charge_before": 1, "captures": "electron", "zero_phonon_line_eV": 2.51, "relaxation_energy_eV": 0.87, "mean_phonon_energy_meV": 30, "huang_rhys_factor": 28.7, "classical_barrier_to_nonradiative_capture_eV": 0.77, "emission_peak_if_radiative_eV": 1.64, "emission_width_at_300_K_eV": 0.53}}, "structure": {"cell": {"a": 4.202, "b": 9.215, "c": 6.625, "beta": 108.35}, "sites": [["Sr", "1a", 0, 0, 0], ["Sr", "1b", 0.0506, 0.5, 0.0975], ["Sr", "2c", 0.7482, 0.2758, 0.4988], ["O", "1a", 0.8819, 0, 0.5886], ["O", "1b", 0.6701, 0.5, 0.332], ["O", "2c", 0.1809, 0.1422, 0.3557], ["Se", "1a", 0.2561, 0, 0.5379], ["Se", "2c", 0.4516, 0.2586, 0.8931]], "relaxed_in": "r²SCAN", "starting_structure": "a calculated one from the Alexandria database"}, "ground_state": {"method": "r²SCAN", "program": "our DFT code", "energy_above_hull_meV_per_atom": 116, "magnetic_order": "none"}, "notes_on_the_results": {"notes": ["Charges from +4 to −2 were calculated, in a supercell of 55 atoms whose images lie 11.3 Å apart. There, at one mean-value k-point, away from Γ, VASP relaxed 24 defect structures with PBEsol, and then, with r²SCAN, the best at each charge that the defect held. A relaxation stops, often at its first step in the second functional, once it is predicted to gain under 4 meV more in the first or 8 meV in the second, and that gain is counted. One that runs out of steps may have up to 50 meV left. The size correction (after Kumagai and Oba) uses a static permittivity of 11.5 to 14.8 by axis. Of three sites it is on the one that is lowest at a charge of 0, by 0.36 and 1.56 eV in PBEsol. Its other charges were started only there, and on another site its levels may differ.", "Aligned by the mean electrostatic potential, HSE06's valence-band top lies 0.34 eV below r²SCAN's, and its conduction-band bottom 0.14 eV above r²SCAN's, whose gap is 2.87 eV with the supercell's settings. Unless it is said below, a deep level stays put while those edges move, so its depth changes by that edge's shift.", "The level (+2/+1) isn't settled, since if the localised hole comes out too deep, it comes out too near the valence band. The crossing (+2/0) doesn't depend on that, and lies 0.55 eV above the valence-band top. At the level (+1/0) the hole is localised on and around one Se (one with 6 Sr neighbours). Its energy is taken from the orbital that it empties, in the distorted cell with that orbital filled, since r²SCAN would spread it out, and moves with the valence-band top from r²SCAN to HSE06.", "At a charge of 0, it has 4 Sr at 2.66 to 2.89 Å, where O had 4 Sr at 2.32 to 2.58 Å. At a charge of +2, it has 1 Se at 2.25 Å, where O had 4 Sr at 2.32 to 2.58 Å (of which 4 Sr are now 2.78 to 3.14 Å away), and lies 1.0 Å off the site. At a charge of −2, it has 4 Sr at 2.67 to 2.93 Å, where O had 4 Sr at 2.32 to 2.58 Å, and 2 O atoms have moved 0.7 to 0.9 Å off their sites. At a charge of +1 the defect has the localised hole. 48% of its orbital is on one Se, with 30% on one S nearby. The Se's 6 bonds to Sr, of 3.16 to 3.51 Å, change by between −0.05 and +0.18 Å. The Se moves 0.24 Å relative to those neighbours. Of the atoms that hold it, one S and one Se close from 3.63 to 3.07 Å.", "These energies put the crystal 116 meV per atom above its competing phases of other formulas, so it is taken as level with them, which narrows the chemical potentials' range or fixes them.", "At a charge of +1 the defect can capture an electron from the conduction-band bottom, which frees 2.51 eV. The atoms then move, by 5.3 amu^½ Å in mass-weighted distance, and give 0.87 eV to phonons, so the emission peaks at 1.64 eV. Of that relaxation, 0.26 eV is the correction for the cell's size, mostly for the ions' polarisation beyond it. The motion and its forces are only those within the cell. By the forces that set off that motion, the phonons' mean energy is 30 meV, and so the Huang–Rhys factor is 29. That makes the band 0.38 eV wide at half its height in the cold, and 0.53 eV at 300 K. The two states' parabolas cross 0.77 eV up, which is the classical barrier to capture without light. Any error in HSE06's gap passes into these energies. Stiff modes rule the phonons' mean energy, so the Huang–Rhys factor is a lower bound. The electron is taken from its band's edge, though by this method it first traps itself in this crystal, by 0.39 eV, which would lower the zero-phonon line by as much. In our tests in GaN, this method's emission peaks were 0.15 to 0.9 eV too low.", "The last two electrons at a charge of −2 were also put into the perfect crystal, with their distortion, and relaxed as the defect was. Their level there is 2.45 eV above the valence-band top. The defect's own level can't be set directly against that, since its size correction puts the whole charge at the guest. With the guest and the pair corrected as two point charges instead, the defect binds each electron 0.11 eV more deeply than the perfect crystal does. The crystal may also hold a deeper pair of another kind, which wasn't sought.", "At a charge of −2 the last two electrons are bound hardly more deeply, if at all, than a pair that the perfect crystal holds by itself. So they may well be the host's, and that charge isn't counted. By this method a hole also traps itself in the perfect crystal, by 0.35 eV, so no more than the rest of its depth binds it to the defect. Whether a charge more negative than 0 is stable isn't known, since that turns on an energy that this method can't give.", "These numbers aren't settled, and are only for information. With the Fermi level at the valence-band top, the formation energy came out at 6.58 eV at a charge of −1 and 7.85 eV at −2.", "O₂ is taken as no richer than at 1000 K and 1 bar, and all else is at 0 K. No growth is in equilibrium with so unstable a crystal. Its own atoms' chemical potentials are on average 0.12 eV higher than those that are used, and one element's may be many times that, which would shift the formation energies, but not the levels.", "The charge +1 is stable by only 0.29 eV, which is within this method's error, so it may not be stable at all. An electron that might trap itself beside it wasn't sought. Only the nearest neighbours are listed, so longer bonds may be left out. HSE06 often makes so wide a gap too narrow, by a few tenths of an eV or, in the widest, by over 2 eV, so levels may lie further from one edge or both than is given, and one just inside the true gap may be missed. The edges' error also passes into the formation energies of charged states, and of those with a shallow or localised carrier.", "At one or more charges, the potentials at the distant atoms, on which the correction for the supercell's size is aligned, disagree among themselves. So that correction is unusually uncertain there, and the values that it's likeliest to spoil aren't given."]}, "run_times": {"this_property": ["Our DFT code, r²SCAN single point (11 atoms, 40 k-points): 14 s on 4 vCPUs (AMD EPYC).", "Our DFT code, HSE06 single point with band energies (11 atoms, 40 k-points, bands at 4 k-points): 97 s on 16 vCPUs (AMD EPYC).", "Our DFT code, r²SCAN single point with band energies (11 atoms, 90 k-points, bands at 4 k-points): 19 s on 4 vCPUs (AMD EPYC).", "Our DFT code, r²SCAN DFPT Γ-point phonons, permittivity and Born charges with their ground state (11 atoms, 60 k-points, further k-points of its own for the field's response): 40 s on 16 vCPUs (AMD EPYC).", "pydefect, finite-size charge corrections, 38 runs: 2 to 5 s each on 4 vCPUs, summing to 93 s.", "Its runs, timed or not, include those on the perfect crystal, and any on an element, but not those behind its hull of competing phases."]}}